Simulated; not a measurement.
{"formula": "SOCl2", "space_group": "P2_1/c", "property": "band gap under pressure", "method": {"name": "r²SCAN+rVV10, from cells of slightly less and more volume with the shape and atoms relaxed, at 0 K", "program": "dft", "known_error": "In our tests of r²SCAN on nine mostly stiff crystals without moments, the gap's dE/d ln V was on average 1.0 eV from the measured one and its dE/dP 7 meV per GPa, though a soft crystal's error per GPa can be many times that."}, "notes": ["Its molecules, chains or layers are only weakly bound to one another, so the modulus, and any slope per GPa, is rough.", "The remaining notes are on the crystal's structure and ground state.", "In a crystal of molecules, the gap in r²SCAN+rVV10 was typically 35 to 45% narrower than by G₀W₀ in our tests."], "caution": "Some of these results are doubtful; see the notes after them.", "values": {"gap_slope_with_pressure_meV_per_GPa": -55.7, "gap_slope_with_log_volume_eV": 0.53, "least_direct_gap_slope_with_log_volume_eV": 0.58, "hydrostatic_bulk_modulus_GPa": 9.5}, "structure": {"cell": {"a": 8.696, "b": 5.747, "c": 7.446, "beta": 100.2}, "sites": [["S", "4e", 0.1621, 0.0576, 0.2582], ["Cl", "4e", 0.2532, 0.7345, 0.9108], ["Cl", "4e", 0.3761, 0.2075, 0.2329], ["O", "4e", 0.0908, 0.2044, 0.3782]], "relaxed_in": "r²SCAN+rVV10", "starting_structure": "a calculated one from the Materials Project"}, "ground_state": {"method": "r²SCAN+rVV10", "program": "dft", "energy_above_hull_meV_per_atom": 0, "band_gap_eV": 3.87, "magnetic_order": "none"}, "notes_on_the_results": {"notes": ["With 2% less and more volume (steps of 0.02 in ln V), and the shape and atoms relaxed, the pressure changes by +0.20 and −0.18 GPa, which is a bulk modulus of 9.5 GPa. Each 1% of volume changes a by 0.37%, b by 0.24% and c by 0.38%, and the angles too.", "The r²SCAN+rVV10 gap changes by −10 meV when squeezed and by +11 meV when stretched, so dE/d ln V is 0.53 eV and dE/dP is −55.7 meV per GPa.", "The least direct gap changes by −11 meV when squeezed and by +12 meV when stretched, so its dE/d ln V is 0.58 eV and its dE/dP is −61.5 meV per GPa.", "A slope of under 1 eV in the volume is within the method's error, so even its sign is unsure."]}, "run_times": {"this_property": ["r²SCAN+rVV10 relaxation in a fixed cell, 9 runs (16 atoms, 120 k-points): from 8 s (2 steps) to 24 s (7 steps) on 16 vCPUs (AMD EPYC), summing to 2.5 min.", "r²SCAN+rVV10 single point with band energies, 3 runs (16 atoms, 24 k-points, bands at 60 k-points): 8 to 9 s each on 16 vCPUs (AMD EPYC), summing to 26 s.", "Together these used 47 vCPU-minutes."]}}